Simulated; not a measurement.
{"formula": "ScAuGe", "space_group": "P6_3mc", "property": "Seebeck coefficient against doping and temperature", "of": {"carriers": "electrons"}, "method": {"name": "Boltzmann equation at a constant relaxation time, on HSE06's bands with spin–orbit coupling, as our own script fitted them to its levels and r²SCAN's", "program": "The DFT code and BoltzTraP2 26.3.1", "known_error": "In our tests on five undoped semimetals at 300 K, it had the wrong sign in two, and missed the measured coefficients by 8 to 79 μV/K, while it gave another, Fe₂VAl, a false gap of about 1 eV. In later tests with the DFT code on ScAs and WSi₂, whose bands overlap by over 1 eV, it had the right signs, and missed their small coefficients by up to 7 μV/K. Our only test on a doped crystal whose bands overlap by over 0.1 eV in r²SCAN was Cu₃SbSe₄, which is really a semiconductor, and there it missed measured coefficients by up to 370 μV/K."}, "notes": ["BoltzTraP2 interpolated the bands from 759 k-points that symmetry leaves distinct, and misses further points near the edges by about 3 meV.", "Each mass is that of one parabolic band with as many electrons and the same conductivity or Seebeck coefficient. Those are of the electrons alone, and count the undoped crystal's own among them.", "The values without an axis are for grains of all orientations side by side.", "While one sign of carrier conducts, the coefficient depends on how the relaxation time changes with energy, and not on its length. The second set of values has scattering in proportion to the density of states, which in doped crystals missed measurements by more, nearly always falling short, and sometimes had the wrong sign. Among undoped semimetals it had the measured sign in CoSi, NbP, NbAs, TaAs and ScAs, but on r²SCAN's bands not in Fe₂VAl.", "Doping only moves the Fermi level in the static crystal's bands, which is crude at 10²¹ per cm³. Phonon drag and polarons are left out, and whether the crystal can be so doped or so heated isn't calculated."], "caution": "Some of these results are doubtful; see the notes after them.", "values": {"net_doping_per_cm3": [1e+18, 1e+19, 1e+20, 1e+21], "seebeck_coefficient_microvolt_per_K": {"300 K": [-11, -12, -20, -40], "600 K": [-1, -2, -11, -55], "900 K": [10, 9, 2, -49]}, "seebeck_coefficient_with_scattering_by_density_of_states_microvolt_per_K": {"300 K": [113, 116, 136, 126], "600 K": [67, 68, 82, 154], "900 K": [48, 49, 58, 117]}, "seebeck_coefficient_by_axis_microvolt_per_K": {"a": {"300 K": [-4, -5, -10, -27], "600 K": [9, 8, 2, -33], "900 K": [20, 20, 15, -22]}, "c": {"300 K": [-47, -49, -62, -77], "600 K": [-50, -52, -69, -116], "900 K": [-39, -41, -57, -124]}}, "conductivity_over_relaxation_time_1e18_per_ohm_m_s": {"300 K": [28, 28, 29, 39], "600 K": [32, 32, 32, 39], "900 K": [38, 38, 37, 41]}, "conductivity_over_relaxation_time_by_axis_1e18_per_ohm_m_s": {"a": {"300 K": [35, 35, 36, 44], "600 K": [40, 40, 40, 44], "900 K": [47, 46, 46, 46]}, "c": {"300 K": [14, 14, 15, 31], "600 K": [16, 16, 17, 31], "900 K": [20, 20, 21, 32]}}, "undoped_seebeck_coefficient_microvolt_per_K": {"300 K": -11, "600 K": -1, "900 K": 10}, "undoped_seebeck_coefficient_with_scattering_by_density_of_states_microvolt_per_K": {"300 K": 113, "600 K": 67, "900 K": 48}, "undoped_seebeck_coefficient_by_axis_microvolt_per_K": {"a": {"300 K": -4, "600 K": 9, "900 K": 20}, "c": {"300 K": -47, "600 K": -50, "900 K": -39}}, "undoped_conductivity_over_relaxation_time_1e18_per_ohm_m_s": {"300 K": 28, "600 K": 32, "900 K": 38}, "undoped_conductivity_over_relaxation_time_by_axis_1e18_per_ohm_m_s": {"a": {"300 K": 35, "600 K": 40, "900 K": 47}, "c": {"300 K": 14, "600 K": 16, "900 K": 20}}, "undoped_carriers_of_each_sign_per_cm3": {"300 K": 1.6e+20, "600 K": 2.1e+20, "900 K": 2.8e+20}, "fermi_level_above_the_conduction_band_bottom_eV": {"300 K": [0.01, 0.01, 0.02, 0.09], "600 K": [-0.04, -0.04, -0.02, 0.07], "900 K": [-0.1, -0.1, -0.08, 0.03]}, "conductivity_mass_in_electron_masses": {"300 K": [1.1, 1.1, 1.2, 1.4], "600 K": [1.5, 1.5, 1.5, 1.6], "900 K": [1.7, 1.7, 1.7, 1.8]}, "seebeck_mass_in_electron_masses": {"300 K": [3.2, 3.2, 3.3, 3.7], "600 K": [3.6, 3.6, 3.6, 3.8], "900 K": [3.5, 3.5, 3.5, 3.5]}, "highest_power_factor_over_relaxation_time_1e10_W_per_m_K2_s": {"300 K": 6.4, "600 K": 12, "900 K": 9.7}, "doping_at_that_power_factor_per_cm3": {"300 K": 1e+21, "600 K": 1e+21, "900 K": 1e+21}, "seebeck_coefficient_at_that_power_factor_microvolt_per_K": {"300 K": -40, "600 K": -55, "900 K": -49}, "overlap_of_these_bands_eV": 0.51}, "structure": {"cell": {"a": 4.324, "c": 6.914}, "sites": [["Sc", "2a", 0, 0, 0], ["Au", "2b", "1/3", "2/3", 0.1949], ["Ge", "2b", "1/3", "2/3", 0.7979]], "relaxed_in": "r²SCAN", "starting_structure": "a measured one from the Crystallography Open Database"}, "ground_state": {"method": "r²SCAN", "program": "dft", "energy_above_hull_meV_per_atom": 0, "magnetic_order": "none"}, "notes_on_the_results": {"notes": ["The bands are r²SCAN's, corrected by a fit to HSE06's own levels at 54 k-points. Near the edges the fit misses a point that is left out of it by about 8 meV, on average.", "The bands have an overlap of 0.51 eV, against an overlap of 0.42 eV in r²SCAN with spin–orbit coupling. A narrow gap or an overlap can change much with the method, and these results with it. HSE06 was made self-consistent on a thin k-mesh, which can widen a narrow gap by about 0.05 eV.", "Within 0.3 eV of their bottom, the conduction bands have minima at M (3 valleys) and at a point near k = (0, 0, 0.28) (2 valleys, 0.23 eV higher). Here k is in the reciprocal axes of the conventional cell. Valleys with a barrier of under 15 meV between them count as one.", "If the real crystal has a gap, even HSE06 may leave it too narrow or closed, since the structure was relaxed without one, which can move the bonds that set it.", "The undoped crystal's own electrons and holes change the coefficient by 10 μV/K or more up to 10²¹ per cm³ at 300 K, up to 10²¹ at 600 K and up to 10²¹ at 900 K, and the second set's often at heavier doping and lower temperature too. Those values, of which some even have their sign reversed, hang on the overlap, and on giving electrons and holes the same relaxation time.", "The undoped values hang on the overlap, and the coefficient above all on the assumption that electrons and holes have the same relaxation time. At 300 and 600 K the two sets disagree even in its sign, so the bands alone don't settle it.", "The highest power factor is sought among the dopings of 10¹⁷ to 10²¹ per cm³ that give the coefficient the carriers' own sign, and leave the Fermi level within 0.5 eV of the overlap. At 300, 600 and 900 K it is still rising at one of those limits. At 300, 600 and 900 K its coefficient is under 100 μV/K in size, so the carriers' own conduction of heat would leave a poor thermoelectric."]}, "run_times": {"this_property": ["r²SCAN+SOC single point with band energies, 11 runs (6 atoms, 600 k-points): from 14 s (bands at 48 k-points) to 38 s (bands at 122 k-points) on 16 vCPUs (AMD EPYC), summing to 4.3 min.", "Gaussian-process model of a hybrid's correction to the bands, 4 runs: 6 to 7 s each on 4 vCPUs (AMD EPYC), summing to 25 s.", "HSE06+SOC single point with band energies, 3 runs (6 atoms, 48 k-points, light settings): from 4.3 min to 4.5 min (both of those: bands at 14 k-points) on 16 vCPUs (AMD EPYC), summing to 13 min.", "BoltzTraP2, band interpolation and Boltzmann transport (6 atoms, 20 bands, 759 irreducible k-points): 59 s on 4 vCPUs (AMD EPYC).", "BoltzTraP2, band interpolation and search for valleys (6 atoms, 20 bands, 759 irreducible k-points): 45 s on 4 vCPUs (AMD EPYC).", "Together these used 4.8 vCPU-hours."]}}